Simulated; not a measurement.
{"formula": "C12H10Cu3N36O2", "space_group": "P-1", "property": "Bader charges", "method": {"name": "r²SCAN+rVV10, with Bader's analysis of the density", "program": "our DFT code", "known_error": "In our tests on over 100 crystals, our DFT code's and VASP's mean charges of an element differed by 0.01 e in the median, and by about 0.3 e at most, in perchlorates, where our DFT code's match a calculation with all the electrons."}, "notes": ["Sites are numbered by element in the order of the structure's list, and are given only where an element's atoms differ by 0.05 e or more.", "A Bader charge is not an oxidation state: in a salt it's usually smaller, and in an alloy it also counts how the atoms share the space.", "Our own script averages the atoms' charges, and gives any maximum of the density on a bond between two like atoms of a non-metal or metalloid to those atoms.", "The remaining notes are on the crystal's structure and ground state.", "r²SCAN binds monovalent Cu in oxides too weakly against divalent Cu and the metal, by about 0.1 eV for each Cu atom in our test against measurement. So it makes Cu₂O unstable against CuO and Cu, though the real one is stable.", "Without a U, the gap in r²SCAN+rVV10 of a compound with moments on an open d shell can be several times too narrow.", "r²SCAN+rVV10 can choose the wrong magnetic order, or give one to a crystal that really has none."], "caution": "The crystal's structure or ground state is in some doubt; see the notes after the results.", "structure": {"cell": {"a": 6.278, "b": 7.895, "c": 13.385, "alpha": 73, "beta": 83.78, "gamma": 75.66}, "sites": [["Cu", "1a", 0, 0, 0], ["Cu", "2i", 0.1261, 0.1296, 0.227], ["C", "2i", 0.0314, 0.3789, 0.3633], ["C", "2i", 0.2073, 0.0749, 0.4729], ["C", "2i", 0.3289, 0.7404, 0.2641], ["C", "2i", 0.34, 0.8117, 0.4304], ["C", "2i", 0.3641, 0.8232, 0.594], ["C", "2i", 0.3841, 0.8204, 0.7716], ["O", "2i", 0.1511, 0.2463, 0.9994], ["N", "2i", 0.0303, 0.3514, 0.2695], ["N", "2i", 0.0646, 0.4498, 0.6381], ["N", "2i", 0.0735, 0.4862, 0.7921], ["N", "2i", 0.1112, 0.2546, 0.4538], ["N", "2i", 0.1278, 0.3701, 0.7373], ["N", "2i", 0.1861, 0.861, 0.8172], ["N", "2i", 0.2016, 0.853, 0.1134], ["N", "2i", 0.2141, 0.8928, 0.2033], ["N", "2i", 0.2232, 0.9213, 0.8954], ["N", "2i", 0.2374, 0.9889, 0.3969], ["N", "2i", 0.2657, 0.9991, 0.5716], ["N", "2i", 0.3023, 0.686, 0.1199], ["N", "2i", 0.3844, 0.6115, 0.2143], ["N", "2i", 0.3859, 0.7046, 0.3646], ["N", "2i", 0.4066, 0.7215, 0.5269], ["N", "2i", 0.4327, 0.7396, 0.6915], ["N", "2i", 0.4311, 0.916, 0.8986], ["N", "2i", 0.4627, 0.1477, 0.1793], ["H", "2i", 0.1034, 0.3058, 0.5167], ["H", "2i", 0.1127, 0.3492, -0.0625], ["H", "2i", 0.31, 0.2074, 0.9956], ["H", "2i", 0.468, 0.5742, 0.3987], ["H", "2i", 0.4927, 0.3991, 0.2831]], "relaxed_in": "r²SCAN+rVV10", "starting_structure": "a measured one from the Crystallography Open Database"}, "values": {"mean_charges_e": {"Cu": 1.2, "C": 1.65, "O": -1.22, "N": -0.74, "H": 0.56}, "charges_of_unlike_sites_e": {"C1": 1.57, "C2": 1.66, "C3": 1.65, "C4": 1.68, "C5": 1.72, "C6": 1.62, "N1": -0.82, "N2": -0.73, "N3": -0.13, "N4": -1.37, "N5": -0.11, "N6": -0.73, "N7": -0.2, "N8": -0.8, "N9": -0.17, "N10": -1.27, "N11": -1.29, "N12": -0.04, "N13": -0.72, "N14": -1.37, "N15": -1.3, "N16": -1.4, "N17": -0.08, "N18": -0.74, "H1": 0.51, "H2": 0.63, "H3": 0.6, "H4": 0.5, "H5": 0.54}, "mean_basin_volumes_Å3": {"Cu": 10.2, "C": 4.7, "O": 18.3, "N": 12.5, "H": 2.5}}, "ground_state": {"method": "r²SCAN+rVV10", "program": "our DFT code", "energy_above_hull_meV_per_atom": 225, "magnetic_order": "ferrimagnetic", "kind_of_order_is_decided_in_this_method": false}, "notes_on_the_results": {"notes": ["The basins leave out 3% of the cell, where the density is under 0.001 electrons per bohr³.", "The remaining notes are on the crystal's structure and ground state.", "The magnetic order is undecided, since the lowest states are too close to rank with confidence."]}, "run_times": {"this_property": ["Our DFT code, r²SCAN+rVV10 single point with Bader charges (63 atoms, 96 k-points, spin-polarised): 3.5 min on 16 vCPUs (Intel Xeon)."]}}